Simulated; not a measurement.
{"material": "amorphous Si₄₄Se₅₆", "nominal_atomic_percent": {"Se": 56.0, "Si": 44.0}, "how_its_cells_were_made": "A learned potential (a NEP) cooled 6 melts of about 100 atoms (starting temperature 1200 K) at 0.7 K/ps, under 0.3 GPa, and another, PET-MAD, annealed them. VASP, in r²SCAN+rVV10 without spin, then relaxed each glass's atoms and volume at 0 K. The melts were cooled under a load, which was chosen to bring six trial glasses near their measured densities. So fast a quench leaves more disorder than a real glass has, and the composition may really crystallise or unmix.", "cell": "Number 6 of 6. One cell's values scatter about the glass's.", "atoms_in_the_cell": {"Se": 56, "Si": 44}, "structure": {"method": "A learned potential's quench, last relaxed in r²SCAN+rVV10 by our DFT code.", "cubic_cell_side_angstrom": 14.445, "positions_angstrom": {"Se": [[13.45, 7.78, 6.09], [4.36, 14.4, 12.89], [5.81, 2.69, 0.04], [13.94, 9.64, 2.84], [4.32, 11.23, 10.54], [13.26, 4.83, 8.12], [10.72, 1.71, 8.43], [3.36, 2.51, 10.55], [10.02, 11.28, 3.05], [0.47, 11.28, 6.17], [8.56, 7.1, 7.5], [6.98, 2.05, 5.95], [9.68, 1.41, 3.62], [8.18, 2.06, 11.28], [4.92, 7.45, 9.25], [8.48, 5.09, 4.07], [6.41, 12.58, 0.81], [9.33, 10.27, 13.39], [3.69, 11.17, 3.23], [3.74, 0.44, 2.25], [12.33, 5.59, 3.1], [10.93, 13.76, 11.22], [10.29, 3.82, 0.82], [13.26, 10.85, 13.42], [0.4, 11.48, 9.83], [2.25, 11.36, 13.8], [14.36, 0.83, 10.76], [0.49, 4.61, 11.05], [10.19, 10.56, 7.0], [6.43, 13.24, 4.23], [11.56, 2.66, 12.11], [9.74, 0.01, 0.11], [12.18, 2.87, 5.41], [13.26, 13.26, 3.83], [2.46, 8.26, 5.0], [11.77, 9.52, 10.59], [3.4, 4.64, 1.63], [1.17, 4.37, 5.0], [2.93, 13.83, 8.78], [6.07, 3.97, 8.98], [0.06, 5.64, 14.32], [2.54, 4.99, 7.85], [0.25, 7.94, 11.28], [0.48, 2.47, 1.66], [5.26, 5.29, 12.41], [1.99, 8.41, 1.36], [5.44, 7.8, 2.62], [13.3, 14.36, 14.21], [5.25, 6.06, 5.77], [11.55, 7.65, 14.1], [9.99, 5.18, 10.09], [5.12, 9.01, 13.56], [1.76, 0.58, 5.52], [13.46, 14.38, 7.55], [6.81, 9.7, 5.54], [7.9, 6.79, 0.04]], "Si": [[7.62, 3.74, 7.35], [9.31, 1.86, 1.4], [11.14, 10.32, 4.88], [8.4, 4.54, 14.04], [1.54, 4.41, 13.1], [3.52, 10.09, 12.32], [2.55, 4.62, 10.09], [9.2, 9.16, 2.53], [13.88, 10.08, 11.35], [2.36, 13.32, 12.64], [3.52, 5.45, 13.91], [1.07, 4.68, 1.68], [0.12, 5.75, 3.5], [9.39, 3.93, 11.94], [1.76, 1.25, 9.45], [1.68, 2.27, 14.14], [8.87, 8.9, 6.09], [9.5, 8.39, 0.3], [7.48, 5.65, 6.08], [5.92, 11.52, 2.78], [9.81, 3.83, 8.21], [5.98, 14.31, 2.27], [3.85, 1.39, 0.17], [7.02, 1.95, 1.84], [11.73, 6.53, 5.11], [14.09, 3.49, 6.47], [7.87, 2.79, 3.96], [13.33, 11.07, 4.54], [3.28, 7.73, 14.08], [0.66, 1.54, 7.32], [3.82, 6.43, 10.96], [11.45, 4.67, 6.66], [4.77, 5.58, 7.95], [10.24, 1.38, 10.59], [11.44, 9.59, 12.85], [2.38, 12.46, 10.49], [10.29, 8.23, 4.39], [0.07, 13.49, 5.74], [0.69, 0.51, 12.9], [2.41, 8.11, 11.96], [3.48, 8.92, 3.03], [6.93, 9.45, 3.25], [11.42, 0.51, 13.13], [0.32, 7.97, 4.21]]}}, "density": {"method": "The volume that VASP's r²SCAN+rVV10 gave after the learned potential's quench.", "known_error": "It was about 4% under the measured density in 32 chalcogenide glasses and films.", "g_per_cm3": 3.12}, "thermal_conductivity": {"method": "Calculated by the harmonic theory of Allen and Feldman, in r²SCAN+rVV10 without spin, by our plane-wave PAW DFT code. That relaxed the cell's atoms again at its volume, to 0.003 eV/Å, and found its force constants by perturbation theory, at 300 eV and Γ. They were interpolated to 4×4×4 wavevectors, with the long-ranged forces of the Born charges. A mode's diffusivity sums its couplings to the others by the heat flux, and we gave that sum's delta function a Gaussian's standard deviation of 0.58 meV, which is four spacings of the lower half of the modes. The modes have Bose–Einstein statistics, and the structure is frozen at every temperature. Anharmonicity, the long free paths of sound waves, any electrons' heat and a film's interfaces are left out.", "known_error": "It usually reads low, and it failed its check on changes. For about 35 chalcogenide glasses and films at room temperature, it gave a median of about 0.75 of the measured value, and 0.6 to 1.15 for eight in ten. Most bulk selenides read about 0.7, as did Ge₂Sb₂Te₅, the best-measured film, while one laboratory's films and two Te-rich glasses mostly read high. It followed the changes among bulk Ge–Ga–Se glasses, but among like tellurides it did worse than assuming none. Other temperatures are unchecked, and many such glasses soften or crystallise below 600 K.", "at_300_k_w_per_m_k": 0.183, "along_x_y_and_z_at_300_k_w_per_m_k": [0.159, 0.216, 0.174], "by_temperature_w_per_m_k": {"100 K": 0.146, "150 K": 0.163, "200 K": 0.173, "250 K": 0.179, "300 K": 0.183, "400 K": 0.187, "500 K": 0.19, "600 K": 0.191}}, "dielectric_response": {"method": "Perturbation theory in r²SCAN+rVV10 by our DFT code, on one shifted k-point, with the ions' part from the harmonic modes at Γ. One soft mode can dominate that part in a cell.", "known_error": "These weren't checked against measurements, and defect levels in a quenched cell's gap can inflate them. In 99 chalcogenide cells the electronic constant was a median 6% above that of a method in VASP, and the static one 9%.", "electronic_dielectric_constant": 5.35, "static_dielectric_constant": 6.79, "mean_born_charges_e": {"Se": -1.23, "Si": 1.56}}, "run_times": ["r²SCAN+rVV10 relaxation, perturbation theory with a field and Allen–Feldman sums in our DFT code (100 atoms): 675 s on 16 vCPUs (AMD EPYC)."]}